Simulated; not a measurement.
{"formula": "HoVO4", "space_group": "I4_1/amd", "property": "the thermal expansion, the Grüneisen parameter, and the volume and bulk modulus when warm", "method": {"name": "quasi-harmonic phonons, starting from the crystal as relaxed in r²SCAN", "program": "The DFT code; the learned potential PET-OMat; the learned potential PET-MAD", "settings": {"functional": "r2SCAN", "axes": false}, "run_in": "r²SCAN", "by_quantity": ["bulk modulus: r²SCAN, Reuss's bound at 300 K", "Grüneisen parameter: r²SCAN, quasi-harmonic to first order, at 300 K", "heat capacity: r²SCAN, quasi-harmonic to first order, at constant pressure, with the electrons' part, if any, at 300 K", "linear thermal expansion: r²SCAN, quasi-harmonic to first order, at 300 K; a mean over directions", "mean linear thermal expansion: r²SCAN, quasi-harmonic to first order; a mean over directions"], "in_general": "Phonons at a few wavevectors are calculated with the crystal pulled and pushed, after relaxing it in the chosen functional. Grüneisen's relation gives the expansion, at the volume of 0 K. Further anharmonicity and magnetic disorder are left out. For 50 simple crystals at 300 K, PBEsol and r²SCAN were typically 5–10% off measurement, and one time in ten a quarter off (Adachi, 2009; Corruccini and Gniewek, 1961; others). The DFT code gives the forces and stresses. Our own scripts take the compliance and the phonons by finite differences, and sum over the modes. Learned potentials, on structures that they relaxed, usually guide the choice of wavevectors and swelling.", "caveats": ["This first-order formula was chosen here over the full quasi-harmonic one because it matched measured expansions better, and this crystal may have been among those compared.", "Our PAW files hold the 4f electrons of Ho in the core, as those of a trivalent ion, so its 4f moments and levels are left out unless a method treats that shell by name."]}, "caution": "Some of these results are doubtful; see the notes after them.", "values": {"mean_linear_thermal_expansion_at_300_K_by_r²SCAN_in_10⁻⁶/K": 3.5, "mean_linear_thermal_expansion_from_300_to_1000_K_by_r²SCAN_in_10⁻⁶/K": 4.5, "mean_Grüneisen_parameter_at_300_K_by_r²SCAN": 0.64, "thermal_pressure_coefficient_at_300_K_by_r²SCAN_in_MPa/K": 1.49, "Reuss_bulk_modulus_at_300_K_by_r²SCAN_in_GPa": "141.5 (and 146.1 at 0 K without vibrations)", "heat_capacity_at_constant_pressure_at_300_K_by_r²SCAN_in_J/(K·mol_of_atoms)": 18.6, "volume_at_300_K_with_vibrations_by_r²SCAN_in_Å³_per_atom": "13.18 (and 13.09 without them)", "mean_linear_thermal_expansion_at_300_K_in_the_full_quasi-harmonic_approximation_by_r²SCAN_in_10⁻⁶/K": 3.6, "share_of_the_positive_part_of_the_expansion_at_300_K_that_modes_with_a_negative_Grüneisen_parameter_cancel_by_r²SCAN_in_%": 28}, "structure": {"origin_choice": 2, "cell": {"a": 7.09, "c": 6.25}, "sites": [["Ho", "4a", 0, 0.75, 0.125], ["V", "4b", 0, 0.25, 0.375], ["O", "16h", 0, 0.0653, 0.2001]], "relaxed_in": "r²SCAN", "starting_structure": "a measured one from the Crystallography Open Database"}, "notes_on_the_results": {"notes": ["Thermal expansion, quasi-harmonic to first order, in the DFT code with r²SCAN. The phonons are frozen waves at 3 special wavevectors, in supercells of up to 48 atoms, with the crystal pulled and pushed by up to 0.8%. As a check, a set that samples the zone more coarsely (one special wavevector, in a supercell of 24 atoms) gives a mean coefficient of 3.6 × 10⁻⁶/K and a mean Grüneisen parameter of 0.66. Both sets were chosen from the lattice alone, since none of the learned potentials could guide the choice.", "At 300 K the mean linear coefficient is 3.5 × 10⁻⁶/K. The mean coefficient is 1.3 at 100 K, 2.7 at 200 K, 4.0 at 400 K, 4.3 at 500 K, 4.7 at 700 K, 4.9 at 1000 K and 5.0 at 1300 K, and averages 4.5 from 300 to 1000 K. The modes and the stiffness are kept as at 0 K, so a real crystal's coefficient usually rises further when hot.", "At 300 K the coefficient is the mean Grüneisen parameter, 0.64, times the heat capacity, 2.34 J/(K cm³), over three times the bulk modulus, 142.7 GPa by Reuss's bound, all at the volume that zero-point motion gives at 0 K. The first two multiply to the thermal pressure coefficient, by which the pressure rises at fixed volume: 1.49 MPa/K. The full quasi-harmonic approximation, which lets the crystal soften as it swells and here, as a simplification, takes each frequency as a straight line in the strain, gives 3.6 × 10⁻⁶/K, and in insulators tends to overshoot.", "The lowest third of the modes, at 138 cm⁻¹ on average and with 46% of their kinetic energy on Ho, have a Grüneisen parameter of 0.27, and add 0.6 × 10⁻⁶/K to the mean coefficient. For the middle third (292 cm⁻¹, 80% on O) those are 0.95 and 2.0, and for the highest (725 cm⁻¹, 80% on O) 0.85 and 0.9. In the coarser set of wavevectors the parameters differ from these by up to 0.12, and the frequencies by up to 2%.", "Modes with a negative Grüneisen parameter, which stiffen as the crystal swells, take 1.3 × 10⁻⁶/K from the mean coefficient, which is 28% of what the rest adds. In the coarser set that share is 29%. They lie at 131 cm⁻¹ on average, with 75% of their kinetic energy on O.", "Zero-point motion changes the static crystal's volume by +0.50%, and warming to 300 K by a further +0.17%, which makes 13.18 Å³ per atom. That takes the bulk modulus from the static crystal's 146.1 GPa to 141.5. The heat capacity at 300 K is 18.5 J/(K·mol of atoms) at constant volume, and 18.6 at constant pressure.", "The calculated modes' frequencies follow, in cm⁻¹ at the volume of 0 K, with each one's Grüneisen parameter under an even pressure in brackets. At q = (1/2, 0, 0), which stands for 50.0% of the zone: 39 (−2.75), 63 (0.25), 108 (1.16), 116 (1.37), 128 (2.38), 128 (2.65), 140 (−3.46), 166 (−0.06), 169 (0.44), 181 (−0.34), 186 (−0.28), 205 (0.38), 209 (1.88), 235 (1.56), 251 (2.85), 255 (2.26), 256 (1.65), 273 (1.80), 279 (−0.53), 308 (−0.09), 327 (−0.08), 337 (0.23), 343 (0.14), 388 (0.28), 409 (0.67), 443 (0.70), 466 (0.82), 491 (0.79), 791 (1.01), 816 (1.00), 840 (0.97), 855 (0.90), 878 (0.95), 900 (0.96), 908 (0.93), 930 (0.95). At q = (0, 0, 1/2), which stands for 25.0% of the zone: 2 × 69 (0.12), 2 × 92 (0.50), 117 (−5.66), 141 (1.61), 2 × 143 (−0.80), 160 (1.22), 2 × 192 (2.72), 206 (−1.09), 223 (1.27), 2 × 249 (3.16), 264 (0.87), 278 (−0.62), 2 × 298 (1.16), 2 × 322 (0.05), 326 (−0.15), 2 × 348 (0.04), 386 (0.75), 424 (0.87), 460 (0.83), 528 (0.74), 2 × 805 (0.97), 809 (1.10), 2 × 844 (0.93), 901 (0.93), 908 (0.94), 975 (0.86). At q = (1/2, 1/2, 1/2), which stands for 25.0% of the zone: 2 × 113 (1.27), 2 × 117 (2.46), 2 × 142 (−1.34), 2 × 142 (0.73), 2 × 168 (0.57), 2 × 195 (0.56), 2 × 246 (1.02), 2 × 256 (2.15), 2 × 265 (1.70), 2 × 305 (−0.01), 2 × 335 (−0.16), 2 × 368 (0.02), 2 × 410 (0.86), 2 × 478 (0.85), 2 × 797 (1.04), 2 × 821 (1.02), 2 × 901 (0.92), 2 × 929 (0.89). Here q is in the reciprocal axes of the conventional cell.", "In DFT the crystal is stable at the wavevectors that were calculated, at the volume that it has at rest. But in the learned potential PET-OMat, which relaxes the structure in place of DFT, the crystal has an imaginary mode of 36i cm⁻¹ at rest or under a slight strain. None of the distortions that DFT tried, frozen in with nothing relaxed, lowers its energy noticeably. If it has a very soft mode after all, DFT's wavevectors miss what that adds. Left out are defects, melting and other changes of phase, and any anharmonicity beyond the modes' shift with strain."], "on_the_method": {"caveats": ["In DFT the crystal is stable at the wavevectors that were calculated, at the volume that it has at rest. But in the learned potential PET-OMat, which relaxes the structure in place of DFT, the crystal has an imaginary mode of 36i cm⁻¹ at rest or under a slight strain."]}}, "run_times": {"this_calculation": ["The learned potential PET-OMat, relaxation, and quasi-harmonic phonons in supercells (12-atom unit cell): 62 s on 4 vCPUs (AMD EPYC).", "The learned potential PET-OMat, search for soft phonons and shears in small supercells, with nothing relaxed (12-atom unit cell, 4 irreducible q-points): 29 s on 4 vCPUs (AMD EPYC).", "The learned potential PET-MAD, search for soft phonons and shears in small supercells, with nothing relaxed (12-atom unit cell, 4 irreducible q-points): 34 s on 4 vCPUs (AMD EPYC).", "r²SCAN single point, 17 runs: from 8 s (12 atoms, 144 k-points) to 36 s (24 atoms, 128 k-points) on 4 vCPUs, summing to 4.2 min.", "r²SCAN single point, 48 runs: from 11 s (24 atoms, 60 k-points) to 94 s (48 atoms, 24 k-points) on 16 vCPUs, summing to 22 min.", "Together these used 6.2 vCPU-hours."]}}